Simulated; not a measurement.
{"formula": "CrPd6Au2", "space_group": "P4_2/mnm", "property": "orbital make-up of the electronic states", "method": {"name": "r²SCAN, with Löwdin's projections of the states", "program": "our DFT code", "known_error": "In our tests on 61 crystals, our DFT code and VASP agreed within 0.05 eV on a centre and 1 point on a share nine times in ten, but another choice of orbitals often changes a share by 10 to 60% of itself, and typically moves a centre by 0.1 eV, or by 0.3 for an early metal's d and 0.7 for a metal's p."}, "notes": ["Our DFT code projects the states on free atoms' orbitals, made orthogonal by Löwdin's method, and our own script averages over energy, so counts and shares are approximate.", "A shell's centre is the mean energy of the middle 80% of its filled states, over all its element's atoms, and its marks are the means around their 10% and 90% points. Its count includes its share of the bonds, so a formally empty shell has one too.", "Energies are from the Fermi level, and states are counted down to −12 eV, or −17 for Cr 3d. A shell may have gaps between its marks, so its centre is a mean and needn't be a level. Weight in a distant band can pull a mark far out, and the centre too.", "Densities of states are of both spins, and are converged to about 5%, except beside narrow peaks and in dips. Those at the Fermi level are averaged over about 0.1 eV, so beside a steep edge they take in its tail.", "The rest of the states lies in shells that aren't named, such as most elements' outer s, or in no orbital, as between the atoms. Most metals' empty p shells aren't projected on, so their neighbours' counts and shares take in part of that weight.", "These states are calculated without spin–orbit coupling, which would split Au 5d.", "The remaining notes are on the crystal's structure and ground state.", "r²SCAN puts the magnetic metals Cr, Fe and Co too low in energy beside many of their compounds, so one that has been made can seem unstable, most of all where that element is among its competing phases.", "r²SCAN can give a metal moments that are too large, or that the real one lacks, and can choose the wrong order."], "values": {"filled_shells": {"Cr 3d": {"electrons_per_atom": 4.8, "centre_eV": -1.67, "lower_mark_eV": -4.4, "upper_mark_eV": -0.2}, "Pd 4d": {"electrons_per_atom": 9.3, "centre_eV": -2.38, "lower_mark_eV": -4.8, "upper_mark_eV": -0.6}, "Au 5d": {"electrons_per_atom": 9.7, "centre_eV": -4.28, "lower_mark_eV": -5.5, "upper_mark_eV": -1.5}}, "states_at_the_fermi_level_per_eV_per_atom": 1.08, "mean_states_per_eV_per_atom_in_ranges_from_the_fermi_level": {"−1.5 to 0 eV": 1.67, "−0.3 to 0 eV": 1.44, "0 to 0.3 eV": 0.71, "0 to 1.5 eV": 0.38}, "shares_at_the_fermi_level_percent": {"Pd 4d": 67, "Cr 3d": 19, "Au 5d": 6, "the rest": 9}, "states_at_the_fermi_level_per_eV_per_atom_of_its_element": {"Cr 3d": 1.82, "Pd 4d": 1.09, "Au 5d": 0.27}}, "structure": {"cell": {"a": 8.352, "c": 3.976}, "sites": [["Cr", "2a", 0, 0, 0], ["Pd", "4f", 0.3365, 0.3365, 0], ["Pd", "8i", 0.0011, 0.3316, 0], ["Au", "4g", 0.3326, 0.6674, 0]], "relaxed_in": "r²SCAN", "starting_structure": "a guess, made by putting other elements into another crystal's structure, and relaxing or resizing it with learned potentials"}, "ground_state": {"method": "r²SCAN", "program": "our DFT code", "energy_above_hull_meV_per_atom": 4, "magnetic_order": "antiferromagnetic"}, "notes_on_the_results": {"notes": ["Within 1.5 eV of the Fermi level the density of states, per eV and atom and averaged over about 0.1 eV, is highest (2.08) at −1.05 eV. Within 1.5 eV of the Fermi level it is lowest (0.25) at the upper end of that range."]}, "run_times": {"this_property": ["Our DFT code, r²SCAN single point with density of states (36 atoms, 5×5×5 k-mesh, 576-point k-mesh for the density of states, spin-polarised): 9.9 min on 16 vCPUs (AMD EPYC)."]}}